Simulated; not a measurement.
{"formula": "Ti4C2As", "space_group": "Cmcm", "property": "relaxed structure and formation energy", "method": {"name": "r²SCAN", "program": "dft", "known_error": "On alloys and other crystals with few anions or none in our tests, it missed measured formation enthalpies by 0.05 eV per atom and volumes by 1.5% on average. Its competing phases and elements may have used any of our builds. Put on one zero, their energies agreed within 0.13 meV per atom in nine of ten, but about one magnetic run in fifty ended in another state."}, "notes": ["A learned potential took the relaxation's first steps, and DFT finished it. No distortion of lower symmetry was looked for, except any that an order of spins or orbitals brings, so the crystal may be unstable against one.", "The hull is built from a list of measured and predicted phases of these elements, in the same method. Most of those were relaxed by a learned potential and then loosely by DFT, which in a few left the potential's cell as it was.", "In our tests the cohesive energies of 22 transition metals missed by 0.4 eV per atom on average, and a compound carries its elements' errors in proportion.", "The states at the Fermi level are averaged over about 0.1 eV.", "A label such as Ti1 counts that element's sites, in the structure's order.", "Our list of phases has no other structure of this formula, so none was compared."], "structure": {"cell": {"a": 3.222, "b": 10.31, "c": 10.82}, "sites": [["Ti", "4a", 0, 0, 0], ["Ti", "4c", 0, 0.4223, 0.25], ["Ti", "8f", 0, 0.2618, 0.6058], ["C", "8f", 0, 0.3652, 0.0617], ["As", "4c", 0, 0.1084, 0.25]], "relaxed_in": "r²SCAN", "before_relaxation": {"source": "a calculated one from the Alexandria database", "space_group": "Cmcm", "cell": {"a": 3.235, "b": 10.327, "c": 10.865}, "sites": [["Ti", "4a", 0, 0, 0], ["Ti", "4c", 0, 0.4222, 0.25], ["Ti", "8f", 0, 0.2614, 0.6057], ["C", "8f", 0, 0.3655, 0.0616], ["As", "4c", 0, 0.1091, 0.25]]}}, "values": {"formation_energy_eV_per_atom": -0.998, "energy_above_hull_meV_per_atom": 31, "cohesive_energy_eV_per_atom": 6.26, "band_gap_eV": 0.0, "states_at_fermi_level_per_eV_per_atom": 0.37, "unenhanced_sommerfeld_coefficient_mJ_per_K2_per_mol_of_atoms": 0.86, "density_g_per_cm3": 5.37, "volume_Å3_per_atom": 12.84, "magnetic_order": "none", "dimensions_of_bonding": 3, "is_polar": false, "nearest_neighbours_Å": {"Ti–C": 2.1, "Ti–As": 2.51}, "neighbours": {"Ti1": "4 C at 2.23 Å, 2 As at 2.93 Å and 12 Ti at 2.93 to 3.25 Å [TiC₄As₂ octahedron]", "Ti2": "2 C at 2.12 Å (148° apart), 2 As at 2.51 Å and 10 Ti (4 at 2.94, 2 at 3.22 and 4 at 3.25 Å) [1 more As at 3.24 Å]", "Ti3": "3 C (1 at 2.10 and 2 at 2.13 Å), 2 As at 2.61 Å and 10 Ti at 2.81 to 3.22 Å", "C": "6 Ti at 2.10 to 2.23 Å", "As": "8 Ti (2 at 2.51, 4 at 2.61 and 2 at 2.93 Å)"}, "lowest_mixture_of_other_formulas": [{"formula": "Ti6C4As", "space_group": "Cmcm", "share_of_atoms": 0.524, "formation_energy_eV_per_atom": -1.027, "structure_is_from": "Alexandria"}, {"formula": "Ti3CAs", "space_group": "Cmcm", "share_of_atoms": 0.476, "formation_energy_eV_per_atom": -1.031, "structure_is_from": "Alexandria"}], "energy_above_that_mixture_meV_per_atom": 31}, "notes_on_the_results": {"notes": ["Through its 4 C and 2 As, Ti1 shares edges with 12 Ti, and corners with 10 Ti (Ti–C/As–Ti 135 to 175°). Through its 2 C and 2 As, Ti2 shares edges with 6 Ti, and corners with 12 Ti (Ti–C/As–Ti 80 to 166°). Through its 3 C and 2 As, Ti3 shares edges with 9 Ti, and corners with 11 Ti (Ti–C/As–Ti 87 to 175°).", "The formation energy is relative to ω-Ti (lower in r²SCAN than its usual form), graphite and black As (not its usual form).", "No lower state came from starting with parallel spins."]}, "run_times": {"relaxation_and_ground_state": ["The learned potential PET-MAD, first guess at the structure, which DFT may not use (14 atoms): 10 s on 4 vCPUs (AMD EPYC).", "r²SCAN single point, 4 runs (14 atoms): from 14 s (192 k-points, light settings) to 23 s (192 k-points, spin-polarised, light settings) on 4 vCPUs (AMD EPYC), summing to 77 s.", "r²SCAN single point (14 atoms, 576 k-points): 12 s on 16 vCPUs (AMD EPYC).", "r²SCAN relaxation (14 atoms, 216 k-points, 5 steps): 13 s on 16 vCPUs (AMD EPYC).", "r²SCAN single point with band energies (14 atoms, 240 k-points, bands at 240 k-points): 18 s on 16 vCPUs (AMD EPYC).", "Together these used 17 vCPU-minutes."]}}